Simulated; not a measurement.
{"material": "amorphous LuTaO₄ on Ge", "family": "amorphous insulators on silicon, germanium and other cubic channels", "design": {"channel": "Ge", "host": "Lu", "guest": "Ta", "share": 0.5, "nitrogen": 0}, "what": "one periodic stack of amorphous LuTaO₄ and Ge(001), with two interfaces", "formula": "Lu20Ta20Ge88O96", "method": "A stack is periodic, with two abrupt interfaces on Ge(001), and has no native oxide, interlayer, hydrogen or fixed charge. The insulator has just enough extra anions to take the electrons of the faces' cut bonds. The insulator was melted and quenched between the faces by the learned potential PET-MAD, with every mass set to 25 u, under restraints that keep the channel whole, its back bonds free of anions, the anions apart and the film unpolarised. Then r²SCAN relaxed it for up to about eight steps at one k-point, with the channel's inner planes held, and lined up the two sides by the potentials at their atoms. The insulator's edges are medians over 6 cells of the glass alone, which PET-MAD quenched and r²SCAN relaxed. They are from PBE0 with 1/ε∞ of exact exchange, in one snapshot of PET-MAD's zero-point and 300 K vibrations. The channel's edges are HSE06's at r²SCAN's lattice, with the valence edge raised as spin–orbit coupling raises r²SCAN's. The code is our DFT code, but for the channel's lattice and spin–orbit shift and the glass's ε∞, which are VASP's.", "check_against_measurements": {"summary": "This method failed its check, against internal photoemission from one group on 12 channels and photoemission from seven groups on silicon. Between channels, a change in the insulator's conduction edge over the channel's valence edge was 0.68 eV off (root mean square), where 0.5 was allowed and predicting no change gives 0.70. A change of insulator was 0.69 eV off for electrons, against 0.64, and 0.87 for holes, against 0.92. Without silica, both were about twice as far off as predicting no change. Against internal photoemission, the conduction edges of insulators other than silica lay 0.5 eV too low on silicon, on average, and 0.5 eV too high on germanium. Barriers for holes were 0.7 eV too high on average, and Al₂O₃'s and HfO₂'s on silicon 0.9 to 2.3 eV too high. Nine of the alloy channels weren't compared, SiGe among them. The channel's gap, which the barrier for electrons subtracts, is unchecked, as are the density, the permittivity and the bonds.", "properties": {}}, "caveats": ["The potential feels no long-range field, and it sets where the ions near the interface end up, and so the interface's dipole. Melting eight pairs again in r²SCAN moved their mean barriers by up to 0.7 eV, and the standard errors leave that out.", "A stack has a gap if r²SCAN gives it over 0.3 eV at its one k-point. The others are averaged in, and the mean is unsound if they are the majority.", "By our own rule, a cell is partly crystallised if its cations' strongest Bragg peak is over half a perfect crystal's. Glassy ones have 0.15 to 0.4 of it, and some lie between.", "The hybrid's gaps of these glasses can miss those of real films by about 2 eV either way. Silica's is 9.9 eV against a measured 8.9 (Afanas'ev and Stesmans, 2000)."], "this_stack": {"electron_barrier_ev": 2.405, "hole_barrier_ev": 2.946, "r2scan_gap_at_one_k_point_ev": 0.894}, "mean_of_all_stacks": {"electron_barrier_ev": 2.409, "hole_barrier_ev": 2.942, "percent_with_a_gap": 100.0}, "partly_crystallised": false, "strongest_bragg_peak_of_the_cations": 0.236, "mean_atom_of_the_channel_faces": {"bonds_to_insulator_anions": 2.062, "bonds_to_insulator_cations": 0.0, "bonds_along_the_face": 0.0, "share_with_under_four_bonds": 0.0}, "largest_force_left_ev_angstrom": 0.604, "quench_ps": 13.8, "structure_from_learned_potential": {"lattice_angstrom": [[11.361, 0.0, 0.0], [0.0, 11.361, 0.0], [0.0, 0.0, 31.492]], "sites_fractional": [["Ge", 0.9664, 0.9714, 0.4485], ["Ge", 0.2585, 0.2624, 0.4506], ["Ge", 0.979, 0.4822, 0.4508], ["Ge", 0.2629, 0.7592, 0.4495], ["Ge", 0.467, 0.9707, 0.4504], ["Ge", 0.7801, 0.2564, 0.4515], ["Ge", 0.4795, 0.484, 0.4472], ["Ge", 0.7626, 0.7633, 0.4449], ["Ge", 0.1207, 0.3734, 0.4063], ["Ge", 0.3691, 0.1214, 0.4069], ["Ge", 0.1202, 0.8707, 0.4072], ["Ge", 0.3731, 0.6251, 0.4035], ["Ge", 0.6273, 0.3657, 0.409], ["Ge", 0.8731, 0.1168, 0.403], ["Ge", 0.6176, 0.8754, 0.4052], ["Ge", 0.874, 0.6202, 0.4041], ["Ge", 0.9988, 0.2476, 0.361], ["Ge", 0.2446, 0.9978, 0.3618], ["Ge", 0.0, 0.7469, 0.3609], ["Ge", 0.246, 0.498, 0.361], ["Ge", 0.4994, 0.2456, 0.3625], ["Ge", 0.7432, 0.9984, 0.36], ["Ge", 0.4991, 0.7484, 0.3601], ["Ge", 0.7451, 0.4952, 0.3616], ["Ge", 0.125, 0.125, 0.3157], ["Ge", 0.375, 0.375, 0.3157], ["Ge", 0.125, 0.625, 0.3157], ["Ge", 0.375, 0.875, 0.3157], ["Ge", 0.625, 0.125, 0.3157], ["Ge", 0.875, 0.375, 0.3157], ["Ge", 0.625, 0.625, 0.3157], ["Ge", 0.875, 0.875, 0.3157], ["Ge", 0.0, 0.0, 0.2706], ["Ge", 0.25, 0.25, 0.2706], ["Ge", 0.0, 0.5, 0.2706], ["Ge", 0.25, 0.75, 0.2706], ["Ge", 0.5, 0.0, 0.2706], ["Ge", 0.75, 0.25, 0.2706], ["Ge", 0.5, 0.5, 0.2706], ["Ge", 0.75, 0.75, 0.2706], ["Ge", 0.125, 0.375, 0.2255], ["Ge", 0.375, 0.125, 0.2255], ["Ge", 0.125, 0.875, 0.2255], ["Ge", 0.375, 0.625, 0.2255], ["Ge", 0.625, 0.375, 0.2255], ["Ge", 0.875, 0.125, 0.2255], ["Ge", 0.625, 0.875, 0.2255], ["Ge", 0.875, 0.625, 0.2255], ["Ge", 0.0, 0.25, 0.1804], ["Ge", 0.25, 0.0, 0.1804], ["Ge", 0.0, 0.75, 0.1804], ["Ge", 0.25, 0.5, 0.1804], ["Ge", 0.5, 0.25, 0.1804], ["Ge", 0.75, 0.0, 0.1804], ["Ge", 0.5, 0.75, 0.1804], ["Ge", 0.75, 0.5, 0.1804], ["Ge", 0.125, 0.125, 0.1353], ["Ge", 0.375, 0.375, 0.1353], ["Ge", 0.125, 0.625, 0.1353], ["Ge", 0.375, 0.875, 0.1353], ["Ge", 0.625, 0.125, 0.1353], ["Ge", 0.875, 0.375, 0.1353], ["Ge", 0.625, 0.625, 0.1353], ["Ge", 0.875, 0.875, 0.1353], ["Ge", 0.999, 0.9988, 0.0915], ["Ge", 0.2525, 0.2535, 0.0884], ["Ge", 0.005, 0.4965, 0.0871], ["Ge", 0.2471, 0.7518, 0.0932], ["Ge", 0.5027, 0.9978, 0.0912], ["Ge", 0.752, 0.2523, 0.0892], ["Ge", 0.4987, 0.5035, 0.0885], ["Ge", 0.7509, 0.7493, 0.085], ["Ge", 0.1284, 0.3686, 0.0387], ["Ge", 0.3862, 0.1267, 0.0467], ["Ge", 0.1243, 0.8725, 0.0484], ["Ge", 0.3763, 0.6446, 0.0479], ["Ge", 0.6282, 0.381, 0.0432], ["Ge", 0.8898, 0.1306, 0.0463], ["Ge", 0.6199, 0.883, 0.0414], ["Ge", 0.8882, 0.626, 0.0391], ["Ge", 0.0412, 0.1968, 0.9874], ["Ge", 0.2526, 0.9982, 0.008], ["Ge", 0.0342, 0.7435, 0.9931], ["Ge", 0.2469, 0.5317, 0.0024], ["Ge", 0.5316, 0.2274, 0.9991], ["Ge", 0.7551, 0.0132, 0.0014], ["Ge", 0.4587, 0.7948, 0.9979], ["Ge", 0.7741, 0.4821, 0.997], ["O", 0.2033, 0.6897, 0.494], ["O", 0.5214, 0.0209, 0.4999], ["O", 0.8323, 0.1674, 0.7961], ["O", 0.1397, 0.0703, 0.9756], ["O", 0.4951, 0.6405, 0.7223], ["O", 0.2419, 0.0158, 0.6366], ["Lu", 0.9955, 0.1729, 0.8317], ["O", 0.8855, 0.4502, 0.7693], ["O", 0.3006, 0.2028, 0.8756], ["O", 0.2815, 0.6669, 0.8782], ["O", 0.3371, 0.6321, 0.798], ["Ta", 0.238, 0.0698, 0.8444], ["O", 0.5739, 0.1453, 0.5817], ["O", 0.7974, 0.5201, 0.6944], ["O", 0.0754, 0.6058, 0.8362], ["O", 0.7308, 0.9953, 0.7374], ["O", 0.4643, 0.4386, 0.6663], ["O", 0.4992, 0.7208, 0.9533], ["O", 0.869, 0.7145, 0.6418], ["Ta", 0.0046, 0.7628, 0.6104], ["O", 0.4219, 0.9151, 0.5816], ["Ta", 0.4847, 0.5608, 0.6246], ["O", 0.1704, 0.4706, 0.9016], ["O", 0.2727, 0.5809, 0.7197], ["O", 0.2291, 0.4935, 0.5505], ["O", 0.9252, 0.8791, 0.5815], ["O", 0.6735, 0.1529, 0.9787], ["O", 0.7991, 0.2764, 0.7137], ["O", 0.7874, 0.4469, 0.8402], ["O", 0.2026, 0.8091, 0.759], ["Lu", 0.9647, 0.9792, 0.9198], ["O", 0.079, 0.3426, 0.8427], ["Lu", 0.9118, 0.0465, 0.5519], ["O", 0.6147, 0.2045, 0.8146], ["Ta", 0.7765, 0.2406, 0.9331], ["Lu", 0.6662, 0.7488, 0.8347], ["O", 0.6365, 0.6119, 0.6473], ["Lu", 0.4016, 0.4481, 0.7334], ["O", 0.3477, 0.3782, 0.7934], ["O", 0.5048, 0.5294, 0.5002], ["Ta", 0.6444, 0.5916, 0.532], ["Lu", 0.5099, 0.9991, 0.7787], ["O", 0.8279, 0.8124, 0.7999], ["O", 0.2397, 0.2346, 0.5037], ["Ta", 0.7305, 0.0838, 0.8398], ["O", 0.1352, 0.2597, 0.6429], ["Ta", 0.3485, 0.7699, 0.8331], ["O", 0.8094, 0.1844, 0.5857], ["Lu", 0.2405, 0.493, 0.834], ["O", 0.0727, 0.4269, 0.6964], ["Ta", 0.8532, 0.8088, 0.7423], ["O", 0.499, 0.0346, 0.714], ["Lu", 0.2906, 0.8282, 0.6207], ["O", 0.3588, 0.6557, 0.6278], ["O", 0.0093, 0.2677, 0.744], ["O", 0.6817, 0.9086, 0.5604], ["Ta", 0.67, 0.277, 0.5478], ["O", 0.1411, 0.6303, 0.9751], ["O", 0.3035, 0.2919, 0.7107], ["O", 0.3352, 0.2281, 0.5881], ["O", 0.964, 0.9259, 0.7258], ["O", 0.3873, 0.0953, 0.8119], ["O", 0.6931, 0.13, 0.8947], ["Lu", 0.7277, 0.3446, 0.7861], ["O", 0.9429, 0.6776, 0.7444], ["Lu", 0.3058, 0.3328, 0.927], ["O", 0.6701, 0.3463, 0.6104], ["Ta", 0.7498, 0.5297, 0.8913], ["Lu", 0.7005, 0.7767, 0.6127], ["O", 0.8608, 0.8653, 0.4686], ["O", 0.4325, 0.8318, 0.7807], ["O", 0.9222, 0.1427, 0.9527], ["Ta", 0.1454, 0.2688, 0.7037], ["O", 0.487, 0.7707, 0.8616], ["O", 0.0272, 0.8012, 0.9394], ["Ta", 0.9154, 0.4047, 0.714], ["O", 0.604, 0.5829, 0.8734], ["O", 0.4543, 0.2539, 0.9534], ["O", 0.3599, 0.3872, 0.461], ["O", 0.144, 0.1046, 0.7986], ["Lu", 0.359, 0.3602, 0.533], ["O", 0.8203, 0.088, 0.6656], ["Lu", 0.4423, 0.5982, 0.9096], ["O", 0.8826, 0.367, 0.4655], ["Ta", 0.5451, 0.9941, 0.5582], ["O", 0.1548, 0.7538, 0.5745], ["O", 0.5325, 0.2844, 0.5193], ["O", 0.6188, 0.1916, 0.6663], ["O", 0.9415, 0.5135, 0.9086], ["O", 0.6951, 0.632, 0.7811], ["O", 0.1026, 0.8224, 0.6525], ["Lu", 0.0951, 0.6478, 0.9014], ["O", 0.3678, 0.8618, 0.4694], ["Lu", 0.9043, 0.1079, 0.7295], ["O", 0.8775, 0.0235, 0.859], ["O", 0.3217, 0.8289, 0.689], ["Lu", 0.8288, 0.5347, 0.6241], ["O", 0.7122, 0.4346, 0.5332], ["O", 0.0743, 0.1057, 0.5737], ["O", 0.0988, 0.0741, 0.88], ["Lu", 0.1522, 0.9233, 0.7075], ["O", 0.7194, 0.7577, 0.7103], ["O", 0.8446, 0.3504, 0.976], ["Ta", 0.643, 0.0307, 0.6875], ["O", 0.1058, 0.1053, 0.7053], ["O", 0.3456, 0.4961, 0.9608], ["O", 0.3925, 0.4264, 0.8765], ["Lu", 0.9078, 0.6073, 0.8083], ["Lu", 0.4838, 0.283, 0.6291], ["O", 0.259, 0.9038, 0.85], ["O", 0.6434, 0.9502, 0.8263], ["O", 0.6038, 0.4392, 0.7454], ["Ta", 0.7788, 0.239, 0.6424], ["Ta", 0.1256, 0.6085, 0.54], ["O", 0.8932, 0.3597, 0.6456], ["O", 0.8977, 0.2652, 0.8871], ["O", 0.3472, 0.8994, 0.9791], ["O", 0.8164, 0.9366, 0.9596], ["O", 0.5475, 0.6646, 0.5733], ["Ta", 0.1981, 0.1467, 0.6069], ["O", 0.9958, 0.0467, 0.4942], ["O", 0.4678, 0.4363, 0.5848], ["O", 0.7687, 0.6342, 0.5699], ["O", 0.0039, 0.5978, 0.5875], ["O", 0.6893, 0.6881, 0.4868], ["Ta", 0.0285, 0.3763, 0.8982], ["Ta", 0.3295, 0.7245, 0.7361], ["O", 0.7582, 0.1947, 0.504], ["O", 0.7306, 0.5628, 0.9522], ["O", 0.6242, 0.9222, 0.6453], ["O", 0.1055, 0.2888, 0.9433], ["Ta", 0.6546, 0.5979, 0.7246], ["Lu", 0.4386, 0.2741, 0.8358], ["O", 0.6918, 0.3651, 0.9121], ["O", 0.014, 0.5433, 0.5007], ["O", 0.8142, 0.6737, 0.8674]]}, "structure_after_r2scan": {"lattice_angstrom": [[11.361, 0.0, 0.0], [0.0, 11.361, 0.0], [0.0, 0.0, 31.492]], "sites_fractional": [["Ge", 0.9691, 0.9705, 0.4489], ["Ge", 0.2566, 0.2589, 0.4596], ["Ge", 0.9773, 0.486, 0.4533], ["Ge", 0.2636, 0.7649, 0.4499], ["Ge", 0.4706, 0.9711, 0.4496], ["Ge", 0.7808, 0.2597, 0.4545], ["Ge", 0.4769, 0.4822, 0.4501], ["Ge", 0.7643, 0.7639, 0.4433], ["Ge", 0.1207, 0.3703, 0.4114], ["Ge", 0.3669, 0.124, 0.4101], ["Ge", 0.1211, 0.8719, 0.4068], ["Ge", 0.372, 0.6236, 0.4057], ["Ge", 0.6258, 0.3655, 0.4117], ["Ge", 0.8736, 0.1188, 0.4052], ["Ge", 0.6181, 0.8746, 0.4045], ["Ge", 0.8756, 0.6197, 0.4041], ["Ge", 0.9997, 0.2488, 0.362], ["Ge", 0.2456, 0.0001, 0.3619], ["Ge", 0.0008, 0.7473, 0.3603], ["Ge", 0.2453, 0.4954, 0.3624], ["Ge", 0.4984, 0.2467, 0.3634], ["Ge", 0.7448, 0.0004, 0.3601], ["Ge", 0.4973, 0.7465, 0.36], ["Ge", 0.7443, 0.4941, 0.362], ["Ge", 0.125, 0.125, 0.3157], ["Ge", 0.375, 0.375, 0.3157], ["Ge", 0.125, 0.625, 0.3157], ["Ge", 0.375, 0.875, 0.3157], ["Ge", 0.625, 0.125, 0.3157], ["Ge", 0.875, 0.375, 0.3157], ["Ge", 0.625, 0.625, 0.3157], ["Ge", 0.875, 0.875, 0.3157], ["Ge", 0.0, 0.0, 0.2706], ["Ge", 0.25, 0.25, 0.2706], ["Ge", 0.0, 0.5, 0.2706], ["Ge", 0.25, 0.75, 0.2706], ["Ge", 0.5, 0.0, 0.2706], ["Ge", 0.75, 0.25, 0.2706], ["Ge", 0.5, 0.5, 0.2706], ["Ge", 0.75, 0.75, 0.2706], ["Ge", 0.125, 0.375, 0.2255], ["Ge", 0.375, 0.125, 0.2255], ["Ge", 0.125, 0.875, 0.2255], ["Ge", 0.375, 0.625, 0.2255], ["Ge", 0.625, 0.375, 0.2255], ["Ge", 0.875, 0.125, 0.2255], ["Ge", 0.625, 0.875, 0.2255], ["Ge", 0.875, 0.625, 0.2255], ["Ge", 0.0, 0.25, 0.1804], ["Ge", 0.25, 0.0, 0.1804], ["Ge", 0.0, 0.75, 0.1804], ["Ge", 0.25, 0.5, 0.1804], ["Ge", 0.5, 0.25, 0.1804], ["Ge", 0.75, 0.0, 0.1804], ["Ge", 0.5, 0.75, 0.1804], ["Ge", 0.75, 0.5, 0.1804], ["Ge", 0.125, 0.125, 0.1353], ["Ge", 0.375, 0.375, 0.1353], ["Ge", 0.125, 0.625, 0.1353], ["Ge", 0.375, 0.875, 0.1353], ["Ge", 0.625, 0.125, 0.1353], ["Ge", 0.875, 0.375, 0.1353], ["Ge", 0.625, 0.625, 0.1353], ["Ge", 0.875, 0.875, 0.1353], ["Ge", 0.9965, 0.0001, 0.0918], ["Ge", 0.2525, 0.2544, 0.0888], ["Ge", 0.0051, 0.4966, 0.0867], ["Ge", 0.2469, 0.7512, 0.0934], ["Ge", 0.5022, 0.9974, 0.0915], ["Ge", 0.7512, 0.2544, 0.089], ["Ge", 0.4979, 0.5046, 0.089], ["Ge", 0.7497, 0.7508, 0.0856], ["Ge", 0.1317, 0.3707, 0.0378], ["Ge", 0.3849, 0.1269, 0.0471], ["Ge", 0.1224, 0.8726, 0.0491], ["Ge", 0.3757, 0.644, 0.0476], ["Ge", 0.6266, 0.3848, 0.0428], ["Ge", 0.8884, 0.133, 0.0463], ["Ge", 0.6183, 0.8828, 0.0409], ["Ge", 0.8862, 0.6278, 0.0392], ["Ge", 0.041, 0.2013, 0.9889], ["Ge", 0.25, 0.9976, 0.009], ["Ge", 0.0355, 0.7407, 0.9938], ["Ge", 0.2496, 0.5325, 0.0012], ["Ge", 0.5295, 0.2303, 0.0004], ["Ge", 0.752, 0.0182, 0.003], ["Ge", 0.4558, 0.7938, 0.9979], ["Ge", 0.7707, 0.4891, 0.9964], ["O", 0.1977, 0.7103, 0.4963], ["O", 0.527, 0.0241, 0.4987], ["O", 0.8307, 0.1689, 0.7977], ["O", 0.1324, 0.0685, 0.9775], ["O", 0.5103, 0.6654, 0.72], ["O", 0.233, 0.0366, 0.6037], ["Lu", 0.9929, 0.1614, 0.8349], ["O", 0.9051, 0.4309, 0.7676], ["O", 0.3021, 0.1982, 0.8749], ["O", 0.2781, 0.6657, 0.8734], ["O", 0.3508, 0.6245, 0.7949], ["Ta", 0.2387, 0.063, 0.8445], ["O", 0.5606, 0.1525, 0.5811], ["O", 0.8158, 0.5298, 0.6963], ["O", 0.0773, 0.5988, 0.8349], ["O", 0.6922, 0.017, 0.7394], ["O", 0.4868, 0.4737, 0.6697], ["O", 0.4943, 0.72, 0.953], ["O", 0.8826, 0.7276, 0.6447], ["Ta", 0.0155, 0.7883, 0.6149], ["O", 0.435, 0.9136, 0.5806], ["Ta", 0.4987, 0.5919, 0.6257], ["O", 0.1714, 0.471, 0.8998], ["O", 0.2839, 0.6019, 0.7169], ["O", 0.2277, 0.5126, 0.5515], ["O", 0.9209, 0.8975, 0.5877], ["O", 0.6714, 0.1576, 0.9803], ["O", 0.7843, 0.2856, 0.714], ["O", 0.7858, 0.4493, 0.8377], ["O", 0.2456, 0.8226, 0.7725], ["Lu", 0.9669, 0.9823, 0.9236], ["O", 0.0808, 0.3322, 0.8427], ["Lu", 0.8885, 0.0575, 0.5491], ["O", 0.6121, 0.2107, 0.8133], ["Ta", 0.7764, 0.2466, 0.9342], ["Lu", 0.6598, 0.7569, 0.8307], ["O", 0.6576, 0.6307, 0.6482], ["Lu", 0.4058, 0.4642, 0.7329], ["O", 0.3408, 0.3735, 0.7881], ["O", 0.5065, 0.5346, 0.5025], ["Ta", 0.6511, 0.5998, 0.5332], ["Lu", 0.5151, 0.0039, 0.777], ["O", 0.8047, 0.8572, 0.8], ["O", 0.2431, 0.2343, 0.5158], ["Ta", 0.7233, 0.0898, 0.8429], ["O", 0.1352, 0.2469, 0.6345], ["Ta", 0.3465, 0.7698, 0.8286], ["O", 0.793, 0.1899, 0.5896], ["Lu", 0.2423, 0.4931, 0.8312], ["O", 0.0877, 0.4231, 0.6972], ["Ta", 0.8536, 0.8151, 0.7473], ["O", 0.4738, 0.0285, 0.7118], ["Lu", 0.292, 0.8578, 0.6219], ["O", 0.3745, 0.6892, 0.6309], ["O", 0.0053, 0.2378, 0.7226], ["O", 0.7007, 0.9374, 0.5598], ["Ta", 0.6644, 0.284, 0.5516], ["O", 0.1397, 0.6283, 0.9748], ["O", 0.3245, 0.3146, 0.6928], ["O", 0.3294, 0.2754, 0.5903], ["O", 0.9561, 0.9426, 0.7308], ["O", 0.3802, 0.0946, 0.8086], ["O", 0.6825, 0.1433, 0.8962], ["Lu", 0.7289, 0.3483, 0.7833], ["O", 0.9611, 0.6984, 0.7547], ["Lu", 0.3063, 0.3339, 0.9249], ["O", 0.6555, 0.3504, 0.6132], ["Ta", 0.752, 0.5362, 0.8898], ["Lu", 0.7276, 0.8026, 0.6101], ["O", 0.8613, 0.8651, 0.4676], ["O", 0.4679, 0.824, 0.782], ["O", 0.9204, 0.1497, 0.9543], ["Ta", 0.1658, 0.2589, 0.6911], ["O", 0.4825, 0.7658, 0.8605], ["O", 0.0239, 0.799, 0.9405], ["Ta", 0.9296, 0.3952, 0.7104], ["O", 0.6055, 0.5861, 0.8722], ["O", 0.45, 0.2571, 0.9552], ["O", 0.3524, 0.3895, 0.4658], ["O", 0.1339, 0.0826, 0.7992], ["Lu", 0.3694, 0.3899, 0.5374], ["O", 0.7939, 0.0909, 0.6675], ["Lu", 0.4407, 0.6051, 0.9058], ["O", 0.8777, 0.3745, 0.4693], ["Ta", 0.55, 0.0023, 0.5573], ["O", 0.1584, 0.7722, 0.5786], ["O", 0.5322, 0.2976, 0.5202], ["O", 0.5962, 0.1975, 0.6671], ["O", 0.942, 0.5139, 0.9062], ["O", 0.726, 0.6488, 0.7752], ["O", 0.1048, 0.8542, 0.6581], ["Lu", 0.0959, 0.647, 0.9001], ["O", 0.3709, 0.8647, 0.4697], ["Lu", 0.8653, 0.1098, 0.7315], ["O", 0.8693, 0.0295, 0.8645], ["O", 0.3126, 0.8487, 0.693], ["Lu", 0.8439, 0.5513, 0.6243], ["O", 0.7125, 0.4423, 0.5388], ["O", 0.0345, 0.161, 0.5652], ["O", 0.1003, 0.0692, 0.8816], ["Lu", 0.1509, 0.9285, 0.723], ["O", 0.732, 0.7728, 0.7088], ["O", 0.8414, 0.356, 0.9777], ["Ta", 0.6168, 0.0354, 0.685], ["O", 0.1805, 0.1008, 0.7047], ["O", 0.3445, 0.4995, 0.9584], ["O", 0.3913, 0.4255, 0.8731], ["Lu", 0.9112, 0.5876, 0.8076], ["Lu", 0.4604, 0.3113, 0.6368], ["O", 0.2711, 0.9039, 0.8554], ["O", 0.6268, 0.9621, 0.8333], ["O", 0.6089, 0.4618, 0.747], ["Ta", 0.7612, 0.2481, 0.6453], ["Ta", 0.1227, 0.6254, 0.5414], ["O", 0.8853, 0.3651, 0.6461], ["O", 0.8967, 0.2676, 0.8882], ["O", 0.3429, 0.8974, 0.9802], ["O", 0.8137, 0.9423, 0.9611], ["O", 0.561, 0.6836, 0.5738], ["Ta", 0.189, 0.1756, 0.581], ["O", 0.9994, 0.0369, 0.4963], ["O", 0.4685, 0.4663, 0.5884], ["O", 0.7781, 0.6468, 0.57], ["O", 0.011, 0.6171, 0.5912], ["O", 0.6952, 0.6895, 0.4866], ["Ta", 0.0309, 0.3751, 0.8974], ["Ta", 0.356, 0.7367, 0.7341], ["O", 0.7582, 0.199, 0.5079], ["O", 0.7353, 0.5712, 0.9505], ["O", 0.6133, 0.9211, 0.6434], ["O", 0.1072, 0.2901, 0.9434], ["Ta", 0.6707, 0.6083, 0.7193], ["Lu", 0.4325, 0.2717, 0.8319], ["O", 0.6979, 0.3737, 0.9121], ["O", 0.0137, 0.5528, 0.5027], ["O", 0.8155, 0.6759, 0.8618]]}, "definitions": "The barrier for holes is the channel's valence edge less the insulator's, and that for electrons is the insulator's conduction edge less the channel's. By our own rule, the glass's valence edge passes over one filled level for every 20 anions, which in oxides usually puts it 0.2 to 0.7 eV under the highest, and with nitrogen can put it further. Its conduction edge passes over up to as many empty levels that are spread over fewer than ten atoms.", "run_times": ["r²SCAN and HSE06 on the channel's crystal in our DFT code (8 atoms): 44 s on 16 vCPUs (Intel Xeon).", "melt, quench and vibrations of the glass with PET-MAD, 6 runs (96 atoms): 1,146 to 2,656 s each on 4 vCPUs (AMD EPYC, Intel Xeon).", "r²SCAN relaxation of the glass in our DFT code, 6 runs (96 atoms): 163 to 670 s each on 16 vCPUs (AMD EPYC, Intel Xeon).", "levels of the glass in our DFT code, once with HSE06 and twice with dielectric-dependent PBE0, 6 runs (96 atoms): 315 to 1,113 s each on 16 vCPUs (AMD EPYC, Intel Xeon).", "melt and quench of the insulator on the channel with PET-MAD, 10 runs (224 atoms): 514 to 1,207 s each on 16 vCPUs (AMD EPYC, Intel Xeon).", "r²SCAN relaxation of the stack in our DFT code, 10 runs (224 atoms): 328 to 553 s each on 16 vCPUs (AMD EPYC, Intel Xeon)."]}